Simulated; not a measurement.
{"formula": "Y2CuAs2", "space_group": "P6_3/mmc", "property": "electric field gradients and quadrupole couplings", "method": {"name": "r²SCAN", "program": "dft", "known_error": "In our tests on 74 crystals, 83 quadrupole couplings of various elements lay typically 10% from the measured ones, and within 25% four times in five, though small ones can be far off."}, "notes": ["The gradients are for atoms at rest. Vzz is the tensor's principal value of largest size. A coupling is the size of eQVzz/h, for the isotope's tabulated quadrupole moment Q (Stone, IAEA, INDC(NDS)-0833, 2021). A site's number counts its element's sites in the structure's order."], "caution": "Some of these results are doubtful; see the notes after them.", "values": {"sites": {"Y": {"Vzz_1e21_V_per_m2": 0.19, "asymmetry": 0.0}, "Cu": {"Vzz_1e21_V_per_m2": 3.02, "asymmetry": 0.0, "Vzz_axis": "along c", "isotope": "63Cu", "quadrupole_coupling_size_MHz": 16.0, "highest_NQR_line_MHz": 8.02}, "As1": {"Vzz_1e21_V_per_m2": 4.49, "asymmetry": 0.0, "isotope": "75As", "quadrupole_coupling_size_MHz": 33.7, "highest_NQR_line_MHz": 16.9}, "As2": {"Vzz_1e21_V_per_m2": -4.95, "asymmetry": 0.0, "isotope": "75As", "quadrupole_coupling_size_MHz": 37.2, "highest_NQR_line_MHz": 18.6}}}, "structure": {"cell": {"a": 4.099, "c": 14.43}, "sites": [["Y", "4f", "1/3", "2/3", 0.6106], ["Cu", "2b", 0, 0, 0.25], ["As", "2a", 0, 0, 0], ["As", "2c", "1/3", "2/3", 0.25]], "relaxed_in": "r²SCAN", "starting_structure": "a calculated one from the Alexandria database"}, "ground_state": {"method": "r²SCAN", "program": "dft", "energy_above_hull_meV_per_atom": 106, "magnetic_order": "none"}, "notes_on_the_results": {"notes": ["By Löwdin's projections, Cu's d orbitals hold 9.73 electrons, and dxy + dx²−y² − (dxz + dyz)/2 − dz² is −0.05, with z along the axis of Vzz. These counts move charge from anions to cations, so they compare only between sites with like neighbours, and to about 0.03 electron. A positive imbalance makes Vzz more positive, but uneven p orbitals, which aren't counted, often outweigh it.", "At Y, As1 and As2, a coarser mesh of k-points may change the gradient by up to a quarter, or by 0.04 × 10²¹ V/m² where it is small."]}, "run_times": {"this_property": ["r²SCAN single point with electric field gradients, 2 runs (10 atoms): 11 s (2,400 k-points) and 16 s (1,280 k-points) on 16 vCPUs.", "r²SCAN single point (10 atoms, 576 k-points): 17 s on 4 vCPUs (AMD EPYC).", "Together these used 8.3 vCPU-minutes."]}}